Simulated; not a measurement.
{"formula": "Ba2Ti4O9F2", "space_group": "C2/m", "property": "dielectric response", "method": {"name": "r²SCAN perturbation theory, at 0 K", "program": "dft", "known_error": "In our tests against measurements, in r²SCAN, electronic permittivities under 5, in transition metals' compounds, were typically 10% off (4 crystals), and static ones over 40 were from 6 to 130% too high, the largest worst (8, mostly measured at room temperature)."}, "notes": ["The indices and the reflectance, at normal incidence, hold well below the gap and above the vibrations, and the polarisability is by Clausius and Mossotti's relation. A single permittivity is a mean over directions, and the single index and the reflectance follow from the mean electronic permittivity. The principal indices are listed lowest first, and the birefringence is their spread.", "Tensors have x along a and y in the plane of a and b, and a Born tensor is that of the atom at its site's listed position, with a row for each direction of the field. An element's sites are numbered in the structure's order.", "The listed frequencies are harmonic, at Γ and transverse, with each degenerate set given once. Stability away from Γ wasn't calculated.", "The remaining notes are on the crystal's structure and ground state.", "The gap in r²SCAN is typically 20 to 30% too narrow, by our tests."], "caution": "Some of these results are doubtful; see the notes after them.", "structure": {"cell": {"a": 14.779, "b": 3.906, "c": 10.372, "beta": 133.64}, "sites": [["Ba", "4i", 0.4267, 0, 0.1461], ["Ti", "4i", 0.1182, 0, 0.5467], ["Ti", "4i", 0.1665, 0, 0.2333], ["O", "2a", 0, 0, 0], ["O", "4i", 0.0618, 0, 0.6602], ["O", "4i", 0.1194, 0, 0.35], ["O", "4i", 0.3045, 0, 0.7565], ["O", "4i", 0.3536, 0, 0.4359], ["F", "4i", 0.2154, 0, 0.0759]], "relaxed_in": "r²SCAN", "starting_structure": "a guess, made by putting other elements into another crystal's structure, and relaxing or resizing it with learned potentials"}, "values": {"static_permittivity": 40.1, "electronic_permittivity": 4.74, "ionic_permittivity": 35.4, "refractive_index": 2.18, "principal_refractive_indices": [2.108, 2.203, 2.22], "birefringence": 0.112, "reflectance_below_the_gap": 0.137, "electronic_polarisability_Å3_per_formula_unit": 28.7, "static_permittivity_tensor": [[36.3, 0, 0.8], [0, 61.1, 0], [0.8, 0, 22.9]], "electronic_permittivity_tensor": [[4.9, 0, 0.11], [0, 4.85, 0], [0.11, 0, 4.47]], "born_charges_e": [{"site": "Ba", "mean": 2.87, "tensor": [[2.72, 0, -0.03], [0, 2.89, 0], [-0.13, 0, 2.99]]}, {"site": "Ti1", "mean": 5.75, "tensor": [[6.88, 0, 0.12], [0, 6.19, 0], [0.06, 0, 4.17]]}, {"site": "Ti2", "mean": 5.51, "tensor": [[5.18, 0, 0.29], [0, 5.53, 0], [0.49, 0, 5.81]]}, {"site": "O1", "mean": -2.94, "tensor": [[-1.83, 0, -1.02], [0, -1.53, 0], [-1.65, 0, -5.47]]}, {"site": "O2", "mean": -2.58, "tensor": [[-4.18, 0, 0.09], [0, -1.5, 0], [0.17, 0, -2.07]]}, {"site": "O3", "mean": -2.64, "tensor": [[-3.93, 0, 1.72], [0, -1.45, 0], [1.73, 0, -2.54]]}, {"site": "O4", "mean": -2.9, "tensor": [[-2.01, 0, -1.01], [0, -4.54, 0], [-0.79, 0, -2.14]]}, {"site": "O5", "mean": -2.98, "tensor": [[-1.98, 0, -0.87], [0, -5.04, 0], [-0.81, 0, -1.91]]}, {"site": "F", "mean": -1.55, "tensor": [[-1.76, 0, 0.2], [0, -1.31, 0], [0.11, 0, -1.58]]}], "infrared_active_frequencies_cm-1": [104, 120, 121, 139, 175, 228, 229, 241, 251, 266, 281, 283, 297, 312, 358, 369, 411, 434, 461, 521, 543, 554, 703, 865], "permittivity_that_each_adds": [0.45, 3.46, 0.22, 10.5, 4.41, 0.72, 5.92, 0.8, 0.7, 0.56, 0.8, 2.28, 0.33, 0.06, 0.67, 1.14, 0.68, 0.03, 0.01, 1.23, 0.01, 0.29, 0.06, 0.06], "other_optical_frequencies_cm-1": [84, 84, 106, 111, 166, 184, 188, 240, 251, 252, 258, 294, 300, 310, 330, 358, 381, 423, 473, 499, 548, 550, 684, 787], "highest_polar_longitudinal_frequency_cm-1": 910}, "ground_state": {"method": "r²SCAN", "program": "dft", "energy_above_hull_meV_per_atom": 2, "magnetic_order": "none"}, "notes_on_the_results": {"notes": ["The k-mesh may be coarse for the vibrations. It wasn't refined further, since a small error in their forces would change the static permittivity by under 4%.", "Of the 35.4 that the ions add to the mean permittivity, 10.5 comes from the vibration at 139 cm⁻¹ (kinetic energy 69% Ti and 27% O), 5.92 from that at 229 cm⁻¹ (36% Ti, 31% F and 30% O) and 4.41 from that at 175 cm⁻¹ (39% Ti, 34% O, 15% F and 12% Ba). The lowest vibration that adds 0.1 or more is at 104 cm⁻¹ (48% Ba, 31% Ti and 20% O), and adds 0.45. The polar vibrations' mean frequency, weighted by what each adds and taken over inverse squares, is 171 cm⁻¹.", "The lowest optical vibration's kinetic energy is 59% Ti and 37% Ba, and the highest one's 86% O and 14% Ti.", "The structure's symmetry forbids piezoelectricity."]}, "run_times": {"this_property": ["r²SCAN DFPT Γ-point phonons, permittivity and Born charges with their ground state (17 atoms, 48 k-points, further k-points of its own for the field's response): 38 s on 16 vCPUs (Intel Xeon)."]}}